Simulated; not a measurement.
{"formula": "Ni3Cu", "space_group": "Pmmn", "property": "plasma frequency and Fermi velocity", "method": {"name": "r²SCAN", "program": "The DFT code and BoltzTraP2 26.3.1", "known_error": "In our tests on 28 metals, its plasma frequencies missed the measured ones by 13% in the median and were mostly too high, most of all in the magnets Fe and FeSn, at 1.7 and 2.6 times the measured."}, "notes": ["BoltzTraP2 interpolated the bands from 6928 irreducible k-points. The sums over the Fermi surface are at 300 K, without spin–orbit coupling. The plasma frequency is Drude's, unscreened. All electrons are taken to have one mean free path λ, which isn't calculated. Correlations that make electrons heavier are left out.", "These are the figures of the magnetic order that is given, and can change much with that order.", "The remaining notes are on the crystal's structure and ground state.", "r²SCAN can give a metal moments that are too large, or that the real one lacks, and can choose the wrong order."], "caution": "The crystal's structure or ground state is in some doubt; see the notes after the results.", "values": {"plasma_frequency_eV": 5.6, "rms_fermi_velocity_1e5_m_per_s": 3.88, "resistivity_times_mean_free_path_1e-16_ohm_m2": 8.45, "lowest_plasma_frequency_eV": 5.43, "highest_plasma_frequency_eV": 5.88, "resistivity_times_mean_free_path_along_best_axis_1e-16_ohm_m2": 7.59, "resistivity_times_mean_free_path_along_worst_axis_1e-16_ohm_m2": 10.2, "spin_polarisation_of_current_percent": 63}, "structure": {"origin_choice": 2, "cell": {"a": 4.079, "b": 4.94, "c": 4.262}, "sites": [["Ni", "2a", 0.25, 0.25, 0.1682], ["Ni", "4e", 0.25, 0.0006, 0.6669], ["Cu", "2b", 0.25, 0.75, 0.1679]], "relaxed_in": "r²SCAN", "starting_structure": "a calculated one from the Alexandria database"}, "ground_state": {"method": "r²SCAN", "program": "dft", "energy_above_hull_meV_per_atom": 67, "magnetic_order": "ferromagnetic"}, "notes_on_the_results": {"notes": ["The plasma frequency is 5.88 eV along b, 5.48 along a and 5.43 along c, with a root mean square of 5.60.", "The resistivity times λ is 7.59 × 10⁻¹⁶ Ω m² along b, 7.97 along a and 10.2 along c, with a harmonic mean of 8.45.", "The mean plasma frequency is 5.06 eV for the majority spin and 2.41 eV for the minority spin, which add in squares. In these sums the two spins have 0.16 and 0.70 states per eV and atom, with root-mean-square velocities of 8.21 and 1.84 × 10⁵ m/s. With one relaxation time, the current's spin polarisation is 63%, in favour of the majority spin.", "The remaining notes are on the crystal's structure and ground state.", "Another structure of this formula, one from Alexandria in space group R-3m, lies 41 meV per atom below the crystal."]}, "run_times": {"this_property": ["r²SCAN single point with band energies, 31 runs (8 atoms, 1,008 k-points, spin-polarised): from 21 s (bands at 433 k-points) to 34 s (bands at 320 k-points) on 16 vCPUs (AMD EPYC), summing to 14 min.", "BoltzTraP2, band interpolation and Boltzmann transport, 4 runs (8 atoms, 20 bands): from 39 s (952 irreducible k-points) to 82 s (2,618 irreducible k-points) on 4 vCPUs (AMD EPYC), summing to 3.4 min.", "BoltzTraP2, band interpolation and Boltzmann transport (8 atoms, 20 bands, 6,928 irreducible k-points): 3.2 min on 32 vCPUs (Intel Xeon).", "Together these used 5.7 vCPU-hours."]}}